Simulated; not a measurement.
{"material": "amorphous Ta₄₈Ti₂₆W₂₆ oxide", "nominal_atomic_percent": {"O": 71.43, "Ta": 13.71, "Ti": 7.43, "W": 7.43}, "how_its_cells_were_made": "The learned potential PET-MAD-S 1.6 cooled 6 melts of about 102 atoms (starting temperature 3600 to 4300 K) at 80 to 95 K/ps, with its pressure corrected to DFT's, to 45% of their starting temperature, and then to 300 K in a few ps. VASP, in r²SCAN+rVV10 without spin, then relaxed each glass's atoms and volume at 0 K. Springs kept the hot anions from pairing. So fast a quench leaves more disorder than a real glass has, and the composition may really crystallise or unmix.", "cells": 6, "density": {"method": "The volume that VASP's r²SCAN+rVV10 gave after the learned potential's quench.", "known_error": "It was 4% from the measured density (root mean square) in 45 oxide glasses and dense films.", "g_per_cm3": 6.23}, "thermal_conductivity": {"method": "Calculated by the harmonic theory of Allen and Feldman, in r²SCAN+rVV10 without spin, by our plane-wave PAW DFT code. That relaxed each cell's atoms again at its volume, to 0.003 eV/Å, and found its force constants by perturbation theory, at 500 eV and Γ. They were interpolated to 4×4×4 wavevectors, with the long-ranged forces of the Born charges. A mode's diffusivity sums its couplings to the others by the heat flux, and we gave that sum's delta function a Gaussian's standard deviation of 1 to 1.1 meV, which is four spacings of the lower half of the modes. The modes have Bose–Einstein statistics, and the structure is frozen at every temperature. Anharmonicity, the long free paths of sound waves, any electrons' heat and a film's interfaces are left out.", "known_error": "It usually reads low, and it failed its check on films. For about 55 bulk oxide glasses at room temperature, it gave a median 0.8 of the measured value, and 0.65 to 1.1 for eight in ten. About a quarter of those were measured as diffusivities, which we multiplied by our own heat capacities. For 19 oxide and nitride films the median was 0.8 too, but that range was 0.5 to 1.6, and it predicted the changes between one laboratory's films no better than assuming none. In–Zn and In–Ga–Zn oxides read 0.45 to 0.75, and no oxide of Hf or Zr could be checked. Other temperatures are nearly unchecked, and the cold values can be much lower still, as Si₃N₄'s was at 100 K.", "numerical_tests": "In tests on three to fourteen oxide cells each, other k-points, a higher cutoff or HSE06 moved the value at 300 K by under 2%. Twice the atoms moved Al₂O₃'s by 2%, and SiO₂'s by −1 ± 8%. VASP's force constants, with our own sum, agreed within 3% in two cells.", "cautions": ["Some of these results are doubtful; see the notes after them."], "at_300_k_w_per_m_k": 0.652, "its_standard_error_over_the_cells": 0.03, "by_cell_at_300_k_w_per_m_k": {"1": 0.737, "2": 0.615, "3": 0.635, "4": 0.564, "5": 0.744, "6": 0.618}, "thermal_diffusivity_at_300_k_mm2_per_s": 0.307, "by_temperature_w_per_m_k": {"100 K": 0.344, "150 K": 0.462, "200 K": 0.546, "250 K": 0.607, "300 K": 0.652, "400 K": 0.713, "500 K": 0.748, "600 K": 0.771}, "notes_on_the_results": {"cautions": ["In cells 3, 4 and 5, some interpolated modes away from Γ are imaginary, and are left out."]}}, "minimum_thermal_conductivity": {"method": "Cahill and Pohl's formula, for comparison, with the speeds of sound from Voigt's averages of VASP's r²SCAN+rVV10 elastic constants. For those a learned potential proposed how the ions follow a strain.", "known_error": "For about 75 oxides and nitrides, the value at 300 K was a median 1.0 times the measured one, and 0.7 to 1.6 for eight in ten. Such cells' Young's moduli average about a fifth under the measured ones, so the speeds are probably a tenth low.", "longitudinal_and_transverse_speeds_km_per_s": [3.83, 2.19], "at_300_k_w_per_m_k": 0.73, "at_high_temperature_w_per_m_k": 0.78}, "thermodynamics": {"method": "Our harmonic sums over the same r²SCAN+rVV10 modes of our DFT code, at constant volume.", "known_error": "They weren't checked against measurements. They leave out anharmonicity, expansion, the glass transition and the configurational entropy.", "heat_capacity_j_per_g_k": {"100 K": 0.147, "150 K": 0.216, "200 K": 0.269, "250 K": 0.309, "300 K": 0.34, "400 K": 0.382, "500 K": 0.407, "600 K": 0.422}, "vibrational_entropy_at_300_k_j_per_k_and_mole_of_atoms": 20.1, "zero_point_energy_mev_per_atom": 73.4}, "vibrations": {"method": "Our sums over the same harmonic r²SCAN+rVV10 modes and Allen–Feldman diffusivities of our DFT code, with the cells pooled. A participation ratio is 1 where all atoms share a mode's energy equally.", "known_error": "They weren't checked against measurements. In four cells of various glasses, VASP's wavenumbers agreed within about 5 cm⁻¹ (root mean square). So small a cell describes the lowest band poorly, and overstates a localised mode's participation ratio.", "columns": ["per cent of the modes", "their mean diffusivity in mm²/s", "per cent of the conductivity at 300 K", "their mean participation ratio at Γ", "per cent of the infrared intensity at Γ, by the Born charges of every cell"], "by_wavenumber_per_cm": {"0 to 100": [10.9, 0.492, 23.8, 0.24, 0.8], "100 to 200": [16.8, 0.337, 24.2, 0.37, 4.6], "200 to 300": [16.6, 0.316, 20.8, 0.41, 11.9], "300 to 400": [14.4, 0.262, 13.5, 0.35, 11.6], "400 to 500": [11.9, 0.18, 6.6, 0.25, 10.1], "500 to 600": [6.6, 0.15, 2.6, 0.16, 14.0], "600 to 700": [7.2, 0.235, 3.5, 0.18, 23.4], "700 to 800": [5.2, 0.244, 2.2, 0.19, 16.2], "800 to 900": [3.8, 0.329, 1.6, 0.21, 4.6], "900 to 1000": [4.9, 0.226, 1.1, 0.16, 2.4], "1000 to 1100": [1.7, 0.043, 0.1, 0.06, 0.5]}}, "dielectric_response": {"method": "Perturbation theory in r²SCAN+rVV10 by our DFT code, on a shifted 2×2×2 mesh, with the ions' part from the harmonic modes at Γ. One soft mode can dominate that part in a cell, so these are medians over every cell.", "known_error": "These weren't themselves checked against measurements. In 356 oxide cells both constants were a median 2% above those of a method in VASP, whose static constant erred by about 25% against measured oxides. That one was 1.6 to 1.8 times too high for five of nine films with much La or Zr, and only 0.4 to 0.6 of the four highest measured constants, those of Nb₂O₅, SrTa₂O₆, LaLuO₃ and a bismuth borate.", "electronic_dielectric_constant": 4.28, "static_dielectric_constant": 20.2, "mean_born_charges_e": {"O": -2.36, "Ta": 6.44, "Ti": 5.33, "W": 5.75}}, "run_times": ["r²SCAN+rVV10 relaxation, perturbation theory with a field and Allen–Feldman sums in our DFT code, 6 runs (101 to 102 atoms): 608 to 720 s each on 16 vCPUs (AMD EPYC)."]}